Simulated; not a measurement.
{"formula": "K3(HF)2(HSO4)(SO4)", "space_group": "C2", "property": "elastic stiffness", "method": {"name": "r²SCAN, from the stresses under strains of about 1% with the atoms relaxed, at 0 K", "program": "dft", "known_error": "In our tests of r²SCAN on semiconductors and insulators without moments, the bulk modulus was typically 6% from the measured one (167 crystals), and the shear modulus 4%, mostly too high (57)."}, "notes": ["The constants are the independent ones, in Voigt's notation, with x along a and y in the plane of a and b.", "The first three moduli are a polycrystal's, as Hill's means of Reuss's and Voigt's bounds, and they give the sound speeds and the Debye temperature. The hydrostatic bulk modulus is a single crystal's, in the limit of zero pressure. The minimum conductivity is Cahill's estimate of what vibrations alone would carry in the same solid fully disordered, at high temperature, and isn't the crystal's.", "An elastically stable crystal can still have unstable vibrations.", "The remaining notes are on the crystal's structure and ground state.", "The gap in r²SCAN is typically 20 to 30% too narrow, by our tests."], "structure": {"cell": {"a": 20.543, "b": 6.138, "c": 8.217, "beta": 109.89}, "sites": [["K", "2a", 0, 0, 0], ["K", "2b", 0, 0.227, 0.5], ["K", "4c", 0.16, 0.4495, 0.0707], ["K", "4c", 0.2283, 0.4575, 0.6632], ["H", "4c", 0.0061, 0.4783, 0.1759], ["H", "4c", 0.0816, 0.7635, 0.6523], ["H", "4c", 0.1335, 0.1098, 0.3646], ["S", "4c", 0.0996, 0.7257, 0.3572], ["S", "4c", 0.1524, 0.9511, 0.862], ["O", "4c", 0.0572, 0.6292, 0.1868], ["O", "4c", 0.0789, 0.8552, 0.7521], ["O", "4c", 0.0802, 0.9607, 0.3566], ["O", "4c", 0.0833, 0.6119, 0.4976], ["O", "4c", 0.1452, 0.9946, 0.0297], ["O", "4c", 0.163, 0.1478, 0.7754], ["O", "4c", 0.1729, 0.7065, 0.3778], ["O", "4c", 0.2032, 0.7803, 0.8703], ["F", "4c", 0.0298, 0.36, 0.8373], ["F", "4c", 0.1695, 0.2215, 0.3676]], "relaxed_in": "r²SCAN", "starting_structure": "a measured one from the Crystallography Open Database"}, "values": {"bulk_modulus_GPa": 23.9, "shear_modulus_GPa": 11.3, "young_modulus_GPa": 29.2, "poisson_ratio": 0.3, "elastically_stable": true, "elastic_constants_GPa": {"C11": 41.4, "C12": 21.4, "C13": 12.7, "C22": 40.1, "C23": 17.7, "C33": 33.5, "C44": 14.6, "C55": 8.8, "C66": 13.8, "C15": 1.1, "C25": -2.1, "C35": -1.3, "C46": -0.4}, "density_g_per_cm3": 2.39, "hydrostatic_bulk_modulus_GPa": 23.6, "bulk_modulus_bounds_GPa": [23.6, 24.3], "shear_modulus_bounds_GPa": [10.9, 11.7], "universal_anisotropy_index": 0.39, "bulk_over_shear_modulus": 2.13, "young_moduli_along_x_y_z_GPa": [29.0, 24.4, 25.3], "linear_compressibilities_along_x_y_z_per_TPa": [13.1, 9.24, 20.1], "longitudinal_sound_speed_km_per_s": 4.04, "transverse_sound_speed_km_per_s": 2.17, "mean_sound_speed_km_per_s": 2.42, "debye_temperature_K": 303, "minimum_lattice_thermal_conductivity_W_per_m_K": 0.82}, "ground_state": {"method": "r²SCAN", "program": "dft", "energy_above_hull_meV_per_atom": 0, "magnetic_order": "none"}, "run_times": {"this_property": ["r²SCAN relaxation in a fixed cell for the elastic constants, 9 runs (36 atoms, 48 k-points): from 24 s (1 step) to 1.9 min (8 steps) on 16 vCPUs (Intel Xeon), summing to 11 min."]}}